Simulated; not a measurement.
{"formula": "Nb3V4Fe2", "space_group": "P-1", "property": "magnetic ground state among collinear orders", "method": {"name": "r²SCAN", "program": "dft", "known_error": "On metals of V to Ni other than oxides and halides in our tests, it told rightly whether a magnet has a net moment or is an antiferromagnet in 82 of 96, made strong magnets' net moments 14% too large on average, and gave moments to 13 of 22 that have no magnetic order. Its competing phases and elements may have used any of our builds. Put on one zero, their energies agreed within 0.13 meV per atom in nine of ten, but about one magnetic run in fifty ended in another state."}, "notes": ["The moments are spins alone, and a site's is that within a sphere whose radius is about 0.4 of its atom's shortest bond.", "A label such as Nb3 counts that element's sites, in the structure's order.", "The polarisation is averaged over about 0.1 eV.", "Moments that are too large can reverse the polarisation's sign, as they do in iron.", "r²SCAN puts the magnetic metals Cr, Fe and Co too low in energy beside many of their compounds, so one that has been made can seem unstable, most of all where that element is among its competing phases.", "In our tests r²SCAN made most magnetic metals' net moments too large, a few by over half. A weak moment can be several times too large, and even a large one may not be real."], "caution": "Some of these results are doubtful; see the notes after them.", "values": {"magnetic_order": "ferrimagnetic", "kind_of_order_is_decided_in_this_method": false, "net_moment_μB_per_formula_unit": 2.1, "magnetisation_T": 0.19, "site_moments_μB": {"Nb3": 0.08, "V1": -0.46, "V2": -0.19, "V3": -0.32, "V4": -0.39, "V5": -0.16, "Fe1": 2.16, "Fe2": 2.16, "Fe3": 1.5}, "spin_polarisation_at_fermi_level_percent": 33, "list_of_orders": [{"order": "parallel spins on Fe1, Fe2 and Fe3 with V1, V3 and V4 opposed", "energy_meV_per_magnetic_atom": 0}, {"order": "spins opposed in none of the Fe1–Fe2 pairs at 2.48 Å, none of the Fe2–Fe3 pairs at 4.31 Å, none of the Fe1–Fe2 pairs at 4.31 Å and 1/5 of the Fe3–Fe3 pairs at 4.95 Å", "energy_meV_per_magnetic_atom": 2.3}, {"order": "spins opposed in none of the Fe1–Fe2 pairs at 2.48 Å, none of the Fe2–Fe3 pairs at 4.31 Å, all of the Fe1–Fe2 pairs at 4.31 Å and 2/5 of the Fe3–Fe3 pairs at 4.95 Å", "energy_meV_per_magnetic_atom": 5.9}, {"order": "spins opposed in all of the Fe1–Fe2 pairs at 2.48 Å, none of the Fe2–Fe3 pairs at 4.31 Å, all of the Fe1–Fe2 pairs at 4.31 Å and 1/5 of the Fe3–Fe3 pairs at 4.95 Å", "energy_meV_per_magnetic_atom": 121}]}, "structure": {"cell": {"a": 4.951, "b": 4.952, "c": 12.207, "alpha": 89.57, "beta": 89.38, "gamma": 60.52}, "sites": [["Nb", "2i", 0.1615, 0.6664, 0.2075], ["Nb", "2i", 0.1686, 0.6678, 0.4574], ["Nb", "2i", 0.496, 0.0017, 0.1234], ["V", "1a", 0, 0, 0], ["V", "1f", 0.5, 0, 0.5], ["V", "2i", 0.1669, 0.1659, 0.3322], ["V", "2i", 0.1739, 0.6648, 0.8351], ["V", "2i", 0.3339, 0.3344, 0.6678], ["Fe", "1c", 0, 0.5, 0], ["Fe", "1e", 0.5, 0.5, 0], ["Fe", "2i", 0.3328, 0.8343, 0.6672]], "relaxed_in": "r²SCAN", "starting_structure": "a guess, made by putting other elements into another crystal's structure, and relaxing or resizing it with learned potentials"}, "ground_state": {"method": "r²SCAN", "program": "dft", "energy_above_hull_meV_per_atom": 5}, "notes_on_the_results": {"notes": ["By their coarse meshes of k-points, the list's energies can be several meV off.", "The magnetic order is undecided, since the lowest states are too close to rank with confidence. One of them has opposed spins and no net moment, and the values are for another.", "This is the lowest state found from 27 collinear starts. The list's distances and energies, per Fe, are from rougher runs with fewer k-points, on the structure relaxed from parallel spins. With the two compared states relaxed and with the full k-points, the best other state whose large spins aren't parallel (spins opposed in none of the Fe1–Fe2 pairs at 2.48 Å, none of Fe2–Fe3 at 4.31 Å, all of Fe1–Fe2 at 4.31 Å and 3/5 of Fe3–Fe3 at 4.95 Å) lies 2.1 meV per Fe higher. The list leaves out further states, from +5.9 up."]}}